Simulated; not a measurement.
{"material": "amorphous Al₅₄B₂₆Si₂₀ oxynitride with 50% N", "nominal_atomic_percent": {"Al": 23.68, "B": 11.4, "N": 28.07, "O": 28.07, "Si": 8.77}, "how_its_cells_were_made": "The learned potential PET-MAD-S 1.6 cooled 6 melts of about 101 atoms (starting temperature 3800 to 4300 K) at 110 to 120 K/ps, with its pressure corrected to DFT's, to 45% of their starting temperature, and then to 300 K in a few ps. VASP, in r²SCAN+rVV10 without spin, then relaxed each glass's atoms and volume at 0 K. Springs kept the hot anions from pairing. So fast a quench leaves more disorder than a real glass has, and the composition may really crystallise or unmix.", "cell": "Number 4 of 6. One cell's values scatter about the glass's.", "atoms_in_the_cell": {"Al": 23, "B": 11, "N": 28, "O": 27, "Si": 9}, "structure": {"method": "A learned potential's quench, last relaxed in r²SCAN+rVV10 by our DFT code.", "cubic_cell_side_angstrom": 10.19, "positions_angstrom": {"Al": [[3.69, 7.95, 0.57], [5.87, 2.91, 6.45], [1.04, 0.6, 1.34], [6.41, 9.39, 7.69], [3.66, 2.58, 8.67], [0.49, 6.91, 0.77], [7.49, 8.35, 1.25], [4.72, 4.12, 2.68], [8.34, 7.14, 5.07], [1.44, 7.67, 8.43], [5.88, 2.78, 10.02], [9.72, 4.44, 0.54], [3.22, 1.22, 3.65], [2.65, 5.37, 0.39], [2.55, 3.96, 4.84], [0.31, 1.77, 3.84], [5.55, 5.86, 4.84], [8.67, 0.71, 6.45], [6.17, 1.19, 2.61], [8.41, 2.32, 1.92], [5.58, 5.05, 7.78], [4.75, 9.03, 4.9], [8.15, 4.07, 5.68]], "B": [[10.06, 4.63, 4.16], [8.95, 8.29, 7.38], [5.43, 5.44, 0.19], [7.35, 0.73, 9.96], [3.82, 1.71, 1.43], [4.88, 0.38, 9.78], [5.0, 8.86, 2.36], [1.69, 4.89, 2.52], [6.46, 7.17, 8.99], [8.21, 6.62, 0.07], [7.94, 1.77, 4.66]], "N": [[8.07, 6.6, 1.56], [7.51, 2.16, 5.99], [2.09, 7.13, 10.1], [8.75, 5.37, 4.21], [6.22, 0.33, 9.18], [2.81, 8.54, 7.67], [3.14, 1.1, 7.75], [3.95, 9.53, 9.88], [9.21, 4.2, 7.28], [9.37, 5.94, 9.63], [5.37, 3.22, 8.25], [0.93, 5.2, 1.34], [9.89, 1.3, 7.66], [3.3, 10.15, 4.9], [4.56, 2.17, 2.6], [6.32, 5.72, 9.33], [3.85, 5.83, 7.58], [10.07, 8.63, 8.24], [8.04, 9.31, 6.91], [7.58, 7.78, 9.67], [1.25, 4.92, 3.85], [6.38, 4.72, 6.12], [1.27, 0.18, 9.73], [8.83, 6.92, 6.87], [7.43, 2.12, 3.44], [4.32, 1.76, 0.08], [5.63, 7.78, 8.01], [7.05, 1.7, 0.84]], "O": [[2.69, 1.04, 1.86], [4.39, 7.42, 5.59], [6.25, 5.06, 3.13], [2.18, 3.88, 6.56], [4.44, 2.25, 5.7], [9.88, 3.08, 9.68], [5.51, 9.76, 3.33], [8.26, 9.54, 2.3], [3.77, 8.34, 2.37], [2.62, 4.11, 9.14], [0.2, 8.32, 1.67], [1.99, 2.35, 4.18], [3.02, 4.56, 2.02], [9.78, 3.34, 4.6], [5.3, 10.01, 6.4], [10.15, 2.03, 1.99], [0.65, 0.05, 3.08], [4.35, 6.23, 0.53], [4.12, 4.7, 4.33], [8.67, 0.33, 9.83], [5.42, 4.2, 0.85], [8.42, 4.1, 1.72], [6.67, 7.25, 4.55], [5.79, 8.6, 1.31], [9.49, 8.2, 4.28], [1.08, 5.96, 7.77], [9.14, 0.95, 4.74]], "Si": [[9.69, 9.03, 2.96], [2.45, 4.97, 7.68], [9.7, 2.86, 8.12], [10.0, 0.02, 8.87], [4.12, 7.49, 7.26], [7.82, 5.37, 2.7], [2.73, 9.95, 8.75], [9.52, 5.77, 7.87], [3.88, 0.79, 6.24]]}}, "density": {"method": "The volume that VASP's r²SCAN+rVV10 gave after the learned potential's quench.", "known_error": "It was 4% from the measured density (root mean square) in 45 oxide glasses and dense films.", "g_per_cm3": 2.85}, "thermal_conductivity": {"method": "Calculated by the harmonic theory of Allen and Feldman, in r²SCAN+rVV10 without spin, by our plane-wave PAW DFT code. That relaxed the cell's atoms again at its volume, to 0.003 eV/Å, and found its force constants by perturbation theory, at 500 eV and Γ. They were interpolated to 4×4×4 wavevectors, with the long-ranged forces of the Born charges. A mode's diffusivity sums its couplings to the others by the heat flux, and we gave that sum's delta function a Gaussian's standard deviation of 1.8 meV, which is four spacings of the lower half of the modes. The modes have Bose–Einstein statistics, and the structure is frozen at every temperature. Anharmonicity, the long free paths of sound waves, any electrons' heat and a film's interfaces are left out.", "known_error": "It usually reads low, and it failed its check on films. For about 55 bulk oxide glasses at room temperature, it gave a median 0.8 of the measured value, and 0.65 to 1.1 for eight in ten. About a quarter of those were measured as diffusivities, which we multiplied by our own heat capacities. For 19 oxide and nitride films the median was 0.8 too, but that range was 0.5 to 1.6, and it predicted the changes between one laboratory's films no better than assuming none. In–Zn and In–Ga–Zn oxides read 0.45 to 0.75, and no oxide of Hf or Zr could be checked. Other temperatures are nearly unchecked, and the cold values can be much lower still, as Si₃N₄'s was at 100 K.", "cautions": ["Some of these results are doubtful; see the notes after them."], "at_300_k_w_per_m_k": 1.19, "along_x_y_and_z_at_300_k_w_per_m_k": [1.2, 1.22, 1.14], "by_temperature_w_per_m_k": {"100 K": 0.463, "150 K": 0.726, "200 K": 0.927, "250 K": 1.08, "300 K": 1.19, "400 K": 1.33, "500 K": 1.42, "600 K": 1.47}, "notes_on_the_results": {"cautions": ["In this cell, some interpolated modes away from Γ are imaginary, and are left out.", "In this cell, halving or doubling the Gaussian changes the value at 100 K by 12%."]}}, "dielectric_response": {"method": "Perturbation theory in r²SCAN+rVV10 by our DFT code, on a shifted 2×2×2 mesh, with the ions' part from the harmonic modes at Γ. One soft mode can dominate that part in a cell.", "known_error": "These weren't themselves checked against measurements. In 356 oxide cells both constants were a median 2% above those of a method in VASP, whose static constant erred by about 25% against measured oxides. That one was 1.6 to 1.8 times too high for five of nine films with much La or Zr, and only 0.4 to 0.6 of the four highest measured constants, those of Nb₂O₅, SrTa₂O₆, LaLuO₃ and a bismuth borate.", "electronic_dielectric_constant": 3.35, "static_dielectric_constant": 8.13, "mean_born_charges_e": {"Al": 2.77, "B": 1.99, "N": -2.23, "O": -1.91, "Si": 3.18}}, "run_times": ["r²SCAN+rVV10 relaxation, perturbation theory with a field and Allen–Feldman sums in our DFT code (98 atoms): 327 s on 16 vCPUs (AMD EPYC)."]}